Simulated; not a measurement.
{"subject": "A step of wet etching: the Si–O bond of Si(OH)₂F–OSiH₃, attacked in water by HO₂⁻, keeping its O–O bond, with 3 further water molecules", "context": "The cluster is a free molecule that stands for one site of SiO₂, with no lattice to hold it. The etchant is met in the SC-1 clean. Clusters and etchants are crossed systematically, so this needn't be a workable etch, and one step's rate isn't a film's etch rate.", "cluster_smiles": "O[Si:1](O)(F)[O:2][SiH3]", "etchant_smiles": "[O-:3]O", "numbered_atoms": "1 is the centre, 2 leaves it, and 3 or an atom like it attacks. Protons on N, O, S and halogens are free to move, so the names are of the starting forms.", "total_charge": -1, "method": {"search": "A learned potential (OrbMol-v2), with a correction for the solvent that we fitted to DFT, searched at random for the complexes, intermediates and saddles, with protons passing directly or by way of the other molecules. It kept only paths on which the named etchant breaks the named bond, though a water may bind the centre too, and which leave the cluster's other bonds whole. So an attack by another of the molecules, on another bond or on a capping group may be faster. Most of that search ran on a quicker network that we taught to copy the potential, which then refined the lowest. All structures are closed shells, so no path by way of radicals, or of the solid's own electrons and holes, was searched.", "structures_and_vibrations": "B3LYP-D4 in PySCF, in a C-PCM continuum of water with SMD's radii (but at least 2 Å for metals), then converged the lowest candidates, followed each saddle downhill to both its ends by relaxations in short steps, and gave the vibrations, by differences of its forces. Its basis is def2-SVP on H to F, and def2-TZVP on heavier atoms without the main groups' f functions, with diffuse functions on N, chalcogens and halogens. Every structure, vibration and energy here is from DFT or beyond. ", "energies": "Final energies are single points by PySCF, in the def2-TZVPD basis with density fitting, in SMD's continuum of water at 25 °C, with SMD18's radii for Br and I and at least 2 Å for each metal. Elements past Kr have def2's scalar-relativistic core potentials, and there is no other relativity, no spin–orbit coupling and no counterpoise correction. The second continuum is C-PCM, with 1.2 times the van der Waals radii (1.32 Å for H, and at least 2.4 Å for metals) and no surface tensions. The values in a vacuum are on the same structures. There most ions with two or more negative charges don't bind their last electrons, which only the basis holds in. CCSD(T) is a composite estimate of its basis limit in a vacuum, with ωB97M-V's solvation energy added: Hartree–Fock in quadruple zeta, MP2's correlation extrapolated from triple and quadruple zeta (both by PySCF), and Psi4's DLPNO-CCSD(T) less its local MP2 in triple zeta, with its normal cut-offs, but for a tight one on pairs and looser ones on triples. The bases are jun-cc-pV(n+d)Z for H, B to F and Al to Cl, cc-pwCVnZ for the d block, and aug-cc-pwCVnZ less its highest diffuse shell for the heavier p block, with core potentials from Cu on. The d block's outer cores and the heavier p block's d shells are correlated, and other cores are frozen. On 14 small reactions of ours, the local approximation was 0.014 eV (0.6% of their mean size) from canonical CCSD(T) on average, and at most 0.04 eV (3%), and bound every complex a little too weakly.", "charges_and_bond_orders": "Charges, Wiberg's bond orders (both in intrinsic atomic orbitals) and frontier levels are ωB97M-V's in SMD. Atoms are numbered by their lines in that point's own structure, and angles are in degrees.", "free_energies": "A free energy adds to each method's energy the zero-point and thermal terms of a rigid rotor and harmonic oscillator, with Grimme's free-rotor entropy for soft modes, at 1 mol/L. Each state is the lowest arrangement that was found for it, with no symmetry number or entropy of conformers, so values are for one bond. Changes of conformer and of hydrogen bonds, the moves of protons away from an intermediate's centre or within the reactants' and products' complexes, and a metal's uptake of water are all taken to be fast.", "barriers_and_rates": "The barrier is the largest rise in free energy along the path, from the separate reactants, their complex, or any intermediate that is reached before that rise's top. B3LYP-D4, with estimated thermal terms, judges which minima off the path are so reached. But where such a minimum seemed deep enough to raise the barrier, and its way in lay within about 30 kJ/mol of that top, ωB97M-V at 25 °C settles it for all methods. Every method's barrier is along the path that is lowest by ωB97M-V, which needn't be its own lowest. Rates are Eyring's, with no tunnelling or recrossing. The continuum is that of pure water at 25 °C at every temperature, which is a rough stand-in for a hot or concentrated bath, and its own entropy is counted in the energy. Bringing molecules together costs a gas's entropy here, so a barrier from the separate reactants probably grows too fast with temperature, by roughly 15 kJ/mol in 100 K, and these rates give no reliable activation energy."}, "known_errors": "These calculations missed their check against measurements, in every method. On 31 measured rates of molecules in water, ωB97M-V's barriers are 13 kJ/mol (17%) off on average, which is over a hundredfold in rate. It orders 49 of 53 clearly different pairs of molecules' rates rightly, but its differences are about as far off as the measured ones are large. Against 19 etch rates of Si, Ge and their compounds, each taken as one site's barrier, it's 27 kJ/mol (30%) off, and orders only 16 of 21 clear pairs rightly, so it doesn't predict selectivities. Its 22 activation energies are 30 kJ/mol (51%) too low on average. No molecule tested an oxidation, fluoride's attack on Si, or any bond of Si or Ge but Si–O, and nothing tested HfO₂, ZrO₂, a low-k film or any III–V compound but AlN. For Si–O bonds, ωB97M-V's barriers are 13 kJ/mol (19%) too high on average for four methylsiloxanes with H₃O⁺ and OH⁻, but 30 (30%) too low against six etch rates of silica. In our own tests, three new searches in place of the one, with an earlier and less thorough way of following them up, moved 102 barriers by 4 kJ/mol (6%) on average, 13 of them by over 10, and by at most 26. Converging and vibrating the structures again in a triple-zeta basis on every atom moved 21 smaller cases' barriers by 1.2 kJ/mol (1.4%) on average, and by at most 4. The forces leave out the grid's response. Adding it, on a finer grid, moved 34 structures' free energies by 0.3 kJ/mol on average (0.4% of a typical barrier), and by at most 3.", "separate_reactants": {"about": "The zero of every level is the cluster alone at 1 mol/L, and the etchant together with its waters at 1 mol/L, each in the continuum. The etchant's waters are arranged as in a further search, for forms with fewer hydrogen bonds, whose softer vibrations lower the free energy. ", "cluster": {"centre": "Si2", "centre's_charge": 2.03, "centre's_neighbours": [{"atoms": "Si2–O5", "group": "O(Si), which leaves", "length_ang": 1.601, "bond_order": 0.75, "charge": -1.02, "hydrogen_bonds_accepted": 0}, {"atoms": "Si2–O1", "group": "OH", "length_ang": 1.622, "bond_order": 0.77, "charge": -0.91, "hydrogen_bonds_accepted": 0, "angle_from_the_leaving_atom": 113}, {"atoms": "Si2–O3", "group": "OH", "length_ang": 1.62, "bond_order": 0.77, "charge": -0.91, "hydrogen_bonds_accepted": 0, "angle_from_the_leaving_atom": 109}, {"atoms": "Si2–F4", "group": "F", "length_ang": 1.611, "bond_order": 0.62, "charge": -0.59, "hydrogen_bonds_accepted": 0, "angle_from_the_leaving_atom": 107}], "highest_filled_eV": -11.373, "lowest_empty_eV": 0.613, "imaginary_modes_counted_as_real_per_cm": ["38i"]}, "etchant_with_its_waters": {"molecules": "HO₂⁻ + 3 H₂O", "highest_filled_eV": -8.871, "imaginary_modes_counted_as_real_per_cm": ["54i"]}}, "mechanism": "associative: the centre takes a new group, and the bond breaks afterwards", "lowest_path_found": [{"point": "the reactants' complex", "molecules": "Si₂H₄O₃F⁻ + H₂O₂ + 3 H₂O", "free_energy_at_25_C_kJ_per_mol": {"ωB97M-V": -13.7, "PBE0-D3(BJ)": -17.9, "r²SCAN-D4": -20.0, "LC-ωPBE-D3(BJ)": -10.7, "CCSD(T)": -11.6, "ωB97M-V in C-PCM": -21.3}, "energy_without_thermal_terms_by_ωB97M-V_kJ_per_mol": -91.2, "centre": "Si2", "centre's_charge": 1.94, "centre's_neighbours": [{"atoms": "Si2–O5", "group": "O(Si), which leaves", "length_ang": 1.63, "bond_order": 0.71, "charge": -1.02, "hydrogen_bonds_accepted": 0}, {"atoms": "Si2–O1", "group": "O", "length_ang": 1.584, "bond_order": 0.93, "charge": -1.05, "hydrogen_bonds_accepted": 3, "angle_from_the_leaving_atom": 116}, {"atoms": "Si2–O3", "group": "OH", "length_ang": 1.641, "bond_order": 0.74, "charge": -0.94, "hydrogen_bonds_accepted": 0, "angle_from_the_leaving_atom": 108}, {"atoms": "Si2–F4", "group": "F", "length_ang": 1.628, "bond_order": 0.59, "charge": -0.6, "hydrogen_bonds_accepted": 0, "angle_from_the_leaving_atom": 103}]}, {"point": "saddle 1", "what": "Between the two ends of its descents, Si2–O7 forms.", "unstable_mode_per_cm": "151i", "that_mode_mostly_changes": ["Si2–O7"], "free_energy_at_25_C_kJ_per_mol": {"ωB97M-V": 18.9, "PBE0-D3(BJ)": 23.2, "r²SCAN-D4": 13.7, "LC-ωPBE-D3(BJ)": 27.8, "CCSD(T)": 25.2, "ωB97M-V in C-PCM": 13.4}, "energy_without_thermal_terms_by_ωB97M-V_kJ_per_mol": -70.4, "centre": "Si2", "centre's_charge": 1.94, "centre's_neighbours": [{"atoms": "Si2–O5", "group": "O(Si), which leaves", "length_ang": 1.64, "bond_order": 0.69, "charge": -1.02, "hydrogen_bonds_accepted": 0}, {"atoms": "Si2–O1", "group": "OH", "length_ang": 1.638, "bond_order": 0.76, "charge": -0.94, "hydrogen_bonds_accepted": 0, "angle_from_the_leaving_atom": 118}, {"atoms": "Si2–O3", "group": "OH", "length_ang": 1.639, "bond_order": 0.76, "charge": -0.93, "hydrogen_bonds_accepted": 0, "angle_from_the_leaving_atom": 116}, {"atoms": "Si2–F4", "group": "F", "length_ang": 1.652, "bond_order": 0.55, "charge": -0.63, "hydrogen_bonds_accepted": 0, "angle_from_the_leaving_atom": 97}, {"atoms": "Si2–O7", "group": "O(O)", "length_ang": 2.327, "bond_order": 0.22, "charge": -0.54, "hydrogen_bonds_accepted": 2, "angle_from_the_leaving_atom": 83}]}, {"point": "intermediate 1", "what": "an adduct", "molecules": "Si₂H₆O₅F⁻ + 3 H₂O", "free_energy_at_25_C_kJ_per_mol": {"ωB97M-V": -9.7, "PBE0-D3(BJ)": -4.3, "r²SCAN-D4": -11.8, "LC-ωPBE-D3(BJ)": -2.8, "CCSD(T)": -5.3, "ωB97M-V in C-PCM": -18.6}, "energy_without_thermal_terms_by_ωB97M-V_kJ_per_mol": -97.7, "centre": "Si2", "centre's_charge": 1.9, "centre's_neighbours": [{"atoms": "Si2–O5", "group": "O(Si), which leaves", "length_ang": 1.669, "bond_order": 0.65, "charge": -1.03, "hydrogen_bonds_accepted": 0}, {"atoms": "Si2–O1", "group": "OH", "length_ang": 1.672, "bond_order": 0.71, "charge": -0.92, "hydrogen_bonds_accepted": 0, "angle_from_the_leaving_atom": 123}, {"atoms": "Si2–O3", "group": "OH", "length_ang": 1.685, "bond_order": 0.67, "charge": -0.89, "hydrogen_bonds_accepted": 1, "angle_from_the_leaving_atom": 118}, {"atoms": "Si2–F4", "group": "F", "length_ang": 1.726, "bond_order": 0.48, "charge": -0.65, "hydrogen_bonds_accepted": 0, "angle_from_the_leaving_atom": 91}, {"atoms": "Si2–O7", "group": "O(O)", "length_ang": 1.809, "bond_order": 0.49, "charge": -0.55, "hydrogen_bonds_accepted": 1, "angle_from_the_leaving_atom": 85}]}, {"point": "saddle 2", "what": "Between the two ends of its descents, Si2–O5 breaks.", "unstable_mode_per_cm": "111i", "that_mode_mostly_changes": ["Si2–O5"], "free_energy_at_25_C_kJ_per_mol": {"ωB97M-V": 52.5, "PBE0-D3(BJ)": 49.8, "r²SCAN-D4": 41.8, "LC-ωPBE-D3(BJ)": 57.9, "CCSD(T)": 61.0, "ωB97M-V in C-PCM": 42.2}, "energy_without_thermal_terms_by_ωB97M-V_kJ_per_mol": -31.5, "centre": "Si2", "centre's_charge": 1.93, "centre's_neighbours": [{"atoms": "Si2–O5", "group": "O(Si), which leaves", "length_ang": 2.396, "bond_order": 0.18, "charge": -1.02, "hydrogen_bonds_accepted": 2}, {"atoms": "Si2–O1", "group": "OH", "length_ang": 1.626, "bond_order": 0.79, "charge": -0.92, "hydrogen_bonds_accepted": 0, "angle_from_the_leaving_atom": 84}, {"atoms": "Si2–O3", "group": "OH", "length_ang": 1.625, "bond_order": 0.77, "charge": -0.93, "hydrogen_bonds_accepted": 0, "angle_from_the_leaving_atom": 84}, {"atoms": "Si2–F4", "group": "F", "length_ang": 1.647, "bond_order": 0.55, "charge": -0.62, "hydrogen_bonds_accepted": 0, "angle_from_the_leaving_atom": 173}, {"atoms": "Si2–O7", "group": "O(O)", "length_ang": 1.687, "bond_order": 0.69, "charge": -0.57, "hydrogen_bonds_accepted": 0, "angle_from_the_leaving_atom": 82}]}, {"point": "the products' complex", "molecules": "SiH₂O₄F⁻ + SiH₄O + 3 H₂O", "free_energy_at_25_C_kJ_per_mol": {"ωB97M-V": 15.1, "PBE0-D3(BJ)": 8.8, "r²SCAN-D4": 4.5, "LC-ωPBE-D3(BJ)": 20.4, "CCSD(T)": 17.8, "ωB97M-V in C-PCM": 7.3}, "energy_without_thermal_terms_by_ωB97M-V_kJ_per_mol": -62.1, "centre": "Si2", "centre's_charge": 1.94, "centre's_neighbours": [{"atoms": "Si2–O5", "group": "OH(Si), which leaves", "length_ang": 3.689, "bond_order": 0, "charge": -0.93, "hydrogen_bonds_accepted": 1}, {"atoms": "Si2–O1", "group": "OH", "length_ang": 1.628, "bond_order": 0.77, "charge": -0.95, "hydrogen_bonds_accepted": 0}, {"atoms": "Si2–O3", "group": "O", "length_ang": 1.573, "bond_order": 0.98, "charge": -1.06, "hydrogen_bonds_accepted": 2}, {"atoms": "Si2–F4", "group": "F", "length_ang": 1.626, "bond_order": 0.58, "charge": -0.6, "hydrogen_bonds_accepted": 0}, {"atoms": "Si2–O7", "group": "O(O)", "length_ang": 1.687, "bond_order": 0.62, "charge": -0.59, "hydrogen_bonds_accepted": 0}]}], "barrier": {"at_25_C_kJ_per_mol": {"ωB97M-V": 66.1, "PBE0-D3(BJ)": 67.7, "r²SCAN-D4": 61.8, "LC-ωPBE-D3(BJ)": 68.6, "CCSD(T)": 72.6, "ωB97M-V in C-PCM": 63.5}, "range_over_the_methods_kJ_per_mol": 10.8, "that_range_as_percent_of_ωB97M-V's_barrier": 16, "by_ωB97M-V_it_runs": "from the reactants' complex to saddle 2", "its_parts_by_ωB97M-V_kJ_per_mol": {"energy_in_a_vacuum": 61.9, "the_continuum": -2.1, "zero_point_energy": -2.4, "thermal_enthalpy": -4.7, "minus_T_times_entropy": 13.4}, "the_same_rise_by_the_structures'_B3LYP-D4_kJ_per_mol": 75.2}, "rates": [{"celsius": 25, "barrier_by_ωB97M-V_kJ_per_mol": 66.1, "log10_of_the_rate_per_second_with_1_mol_per_L_of_etchant": {"ωB97M-V": 1.2, "PBE0-D3(BJ)": 0.9, "r²SCAN-D4": 2.0, "LC-ωPBE-D3(BJ)": 0.8, "CCSD(T)": 0.1, "ωB97M-V in C-PCM": 1.7}, "log10_of_the_dilute_rate_constant_from_the_separate_reactants_by_ωB97M-V_L_per_mol_s": 3.6}, {"celsius": 80, "barrier_by_ωB97M-V_kJ_per_mol": 68.0, "log10_of_the_rate_per_second_with_1_mol_per_L_of_etchant": {"ωB97M-V": 2.8, "PBE0-D3(BJ)": 2.6, "r²SCAN-D4": 3.5, "LC-ωPBE-D3(BJ)": 2.4, "CCSD(T)": 1.9, "ωB97M-V in C-PCM": 3.2}}], "net_reaction": {"about": "That bond's reaction with the neutral reagent, between separate molecules in the continuum with no explicit water, each at 1 mol/L but for water, which is pure. Against eight measured equilibria, ωB97M-V's net reactions are 28 kJ/mol (109%) too favourable for the four in which HF replaces a borate's OH, and 6 (47%) off on average for the rest.", "smiles": "OO + O[Si](O)(F)O[SiH3] >> OO[Si](O)(O)F + O[SiH3]", "free_energy_at_25_C_kJ_per_mol": {"ωB97M-V": 33.7, "PBE0-D3(BJ)": 35.3, "r²SCAN-D4": 30.2, "LC-ωPBE-D3(BJ)": 38.3, "CCSD(T)": 35.1, "ωB97M-V in C-PCM": 33.8}, "energy_without_thermal_terms_by_ωB97M-V_kJ_per_mol": 35.1}, "starts_in_the_search": 9626, "series": ["Si–OSiH₃, with OH or F on the centre, in which what changes is the number of F groups on the centre", "Si(OH)₂F–OSiH₃ with each etchant"], "structures_ang": {"the separate cluster": ["O -0.941 -0.602 2.108", "Si -0.196 0.343 1.020", "O 1.367 0.497 1.417", "F -0.907 1.789 1.046", "O -0.298 -0.211 -0.478", "Si 0.208 -0.415 -2.037", "H -1.900 -0.738 2.070", "H 1.624 0.772 2.311", "H -0.472 0.583 -2.893", "H -0.159 -1.785 -2.459", "H 1.676 -0.231 -2.105"], "the reactants' complex": ["O -0.186 0.407 -0.057", "Si 1.195 -0.121 0.510", "O 1.386 -1.743 0.347", "F 1.316 0.183 2.105", "O 2.526 0.600 -0.097", "Si 3.220 1.356 -1.381", "O -1.556 -1.507 -1.211", "O -1.154 -2.583 -0.333", "O -0.271 2.675 -1.472", "O -2.210 0.660 1.648", "O -2.634 -2.016 1.805", "H -1.047 -0.719 -0.827", "H 0.543 -2.212 0.139", "H 2.462 1.073 -2.624", "H 3.252 2.818 -1.142", "H 4.607 0.852 -1.523", "H -1.741 -2.444 0.470", "H -0.052 2.425 -2.381", "H -0.236 1.821 -0.960", "H -1.425 0.622 1.027", "H -1.872 1.060 2.463", "H -2.540 -1.025 1.815", "H -3.581 -2.181 1.678"], "saddle 1": ["O 0.641 2.712 0.130", "Si 1.386 1.639 -0.858", "O 0.894 1.417 -2.406", "F 2.686 2.589 -1.229", "O 2.222 0.405 -0.173", "Si 1.978 -0.906 0.791", "O -0.451 0.328 -0.292", "O -1.355 1.110 0.545", "O -1.605 0.198 -2.626", "O -1.675 -0.654 2.646", "O -1.588 -2.062 0.279", "H -0.202 2.350 0.500", "H 0.043 0.964 -2.586", "H 1.324 -2.014 0.058", "H 1.212 -0.570 2.013", "H 3.330 -1.363 1.201", "H -1.411 0.578 1.380", "H -1.587 -0.721 -2.933", "H -1.293 0.162 -1.669", "H -0.844 -0.771 3.131", "H -1.653 -1.345 1.941", "H -1.093 -1.253 -0.025", "H -0.962 -2.794 0.182"], "intermediate 1": ["O 0.329 -0.626 -2.915", "Si 0.749 -0.121 -1.378", "O 1.019 -1.273 -0.179", "F 2.410 -0.175 -1.846", "O 0.881 1.491 -0.966", "Si 2.108 2.581 -0.930", "O -0.974 0.060 -0.860", "O -1.816 -1.074 -1.186", "O -1.081 -2.611 0.926", "O -1.707 1.143 1.480", "O -1.906 -1.058 3.072", "H -0.620 -0.807 -3.000", "H 1.918 -1.634 -0.179", "H 3.208 2.142 -0.035", "H 1.548 3.850 -0.402", "H 2.658 2.834 -2.285", "H -1.677 -1.685 -0.411", "H -0.214 -2.214 0.678", "H -1.360 -2.122 1.736", "H -1.009 1.769 1.722", "H -1.412 0.754 0.612", "H -1.243 -1.014 3.776", "H -1.810 -0.207 2.571"], "saddle 2": ["O 1.735 1.150 -1.849", "Si 0.278 0.482 -1.575", "O 0.242 -1.132 -1.389", "F -0.325 0.667 -3.096", "O 0.995 0.472 0.711", "Si 1.224 -0.963 1.443", "O -0.983 1.405 -0.936", "O -1.155 1.579 0.488", "O -2.138 -2.212 -0.887", "O -3.020 -0.389 0.931", "O 3.112 1.971 0.405", "H 2.303 1.429 -1.095", "H -0.647 -1.562 -1.244", "H 1.695 -0.748 2.845", "H 2.267 -1.790 0.773", "H -0.020 -1.777 1.538", "H -0.259 1.168 0.826", "H -2.739 -2.169 -1.647", "H -2.512 -1.578 -0.222", "H -2.361 0.344 0.845", "H -2.914 -0.718 1.837", "H 2.916 2.904 0.580", "H 2.306 1.466 0.717"], "the products' complex": ["O -0.529 -0.044 -3.010", "Si 0.283 0.848 -1.916", "O 0.822 0.080 -0.653", "F 1.471 1.594 -2.739", "O 0.979 0.977 1.705", "Si 1.271 -0.113 2.906", "O -0.623 2.234 -1.591", "O -1.841 1.835 -0.903", "O 0.299 -2.440 -0.102", "O -1.151 2.647 1.537", "O -0.882 -2.668 -2.534", "H -0.646 -1.021 -2.855", "H 0.928 0.630 0.731", "H 1.393 0.646 4.173", "H 2.529 -0.864 2.656", "H 0.162 -1.096 3.036", "H -1.644 2.140 0.033", "H 0.494 -1.471 -0.285", "H -0.345 -2.436 0.623", "H -0.373 2.055 1.700", "H -1.797 2.414 2.220", "H -0.330 -3.230 -3.099", "H -0.469 -2.717 -1.633"]}, "run_times": ["search by a learned potential (OrbMol-v2) plus a model of solvation, 3 runs (11 to 23 atoms): 97 to 1,538 s each on 16 vCPUs (AMD EPYC).", "convergence of saddles, with the descents to their ends, by B3LYP-D4 in C-PCM water, in PySCF, 2 runs (23 atoms): 509 to 1,358 s each on 8 vCPUs (AMD EPYC).", "relaxation of the lowest candidates by B3LYP-D4 in C-PCM water, in PySCF, 3 runs (23 atoms): 330 to 451 s each on 8 vCPUs (AMD EPYC, Intel Xeon).", "vibrations by B3LYP-D4 in C-PCM water, in PySCF, 5 runs (23 atoms): 484 to 646 s each on 16 vCPUs (AMD EPYC).", "relaxation of the lowest candidates by B3LYP-D4 in C-PCM water, in PySCF, 5 runs (4 to 12 atoms): 17 to 236 s each on 4 vCPUs (AMD EPYC).", "vibrations by B3LYP-D4 in C-PCM water, in PySCF, 5 runs (4 to 12 atoms): 13 to 245 s each on 4 vCPUs (AMD EPYC).", "search by a learned potential (OrbMol-v2) plus a model of solvation, 3 runs (4 to 9 atoms): 18 to 172 s each on 4 vCPUs (AMD EPYC).", "def2-TZVPD single points in PySCF, in four functionals in SMD water, and in ωB97M-V also in C-PCM and a vacuum, 10 runs (4 to 23 atoms): 22 to 919 s each on 4 vCPUs (AMD EPYC, Intel Xeon)."]}